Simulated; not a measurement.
{"material": "CrSi on GaN(0001)", "family": "contacts to nitride semiconductors", "design": {"semiconductor": "GaN", "face": "(0001)", "contact": "CrSi"}, "method": "Our DFT code. The contact is strained by up to 7% to fit the semiconductor's face, in up to eight orientations. For each, the learned potential PET-MAD searches where the two crystals end and how their outer atoms lie. Cells are ranked by its interface energy plus its energy for straining 1 nm of the contact. The lowest four, of those within 0.4 J/m² of the lowest, are relaxed in r²SCAN with PAW at 480 eV. Each alternates semiconductor and contact, with no vacuum and two interfaces, which are searched separately. Unless the face is polar, its barrier is the mean of the two. The electrostatic potential in the semiconductor's middle places the bulk's HSE06 band edges against r²SCAN's Fermi level, and the result is the mean over the cells. A cell's k-mesh is shifted to leave out the zone's centre and its other high-symmetry points, so that r²SCAN's narrow gap holds the Fermi level back less. VASP supplied the edges' small steps from the k-mesh to the true extrema, and the valence edge's rise by spin–orbit coupling.", "check_against_measurements": {"summary": "This method failed its comparison with measurements on such contacts. Against published electron barriers of 13 contacts on GaN and AlN, it was 1.16 eV off (root mean square), though studies of n-type and p-type layers differ by more than that among themselves. Within one study, the difference between two contacts was 1.00 eV off, which is worse than the 0.42 eV of predicting none. AlGaN₂, BN, most compounds and interface energies are unchecked. That comparison came before the search was made to favour stoichiometric faces, and a rerun of most of its cases was still worse than predicting none. The calculated gaps of GaN and AlN are 3.15 and 5.61 eV, against a measured 3.43 (Liu et al., MRS Proceedings) and 6.02 (Physical Review B 82, 075208, 2010). So these values are this method's, and aren't known to be a real contact's.", "properties": {}}, "no_result": "1 of its 1 cells gave no result, as their electrons didn't reach self-consistency, their distances or energies were impossible, or their runs were lost.", "run_times": ["structure search with the learned potential PET-MAD (110 atoms): 757 s on 16 vCPUs (AMD EPYC).", "r²SCAN relaxation in our DFT code (110 atoms): 5,372 s on 16 vCPUs (AMD EPYC).", "a step, with no result: 10,730 s on 16 vCPUs (AMD EPYC)."]}